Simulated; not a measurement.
{"fragment": "HCOO", "formula": "CHO2", "covered_by": "(Cp)*, 4 in the cell, or 2.4 a nm²", "abbreviations": {"Cp": "cyclopentadienyl, C5H5"}, "face": "Mo(321)", "about": "Part of a network of reactions for the thermal atomic layer deposition of Mo on itself. The slab was cut from the crystal at rev-vdW-DF2's lattice (a = 3.149 Å), and is 8.2 Å thick, with its lowest 45% of atoms held. It has narrow (110) terraces, between close-packed steps. In rev-vdW-DF2's tests of this slab with Cl, CO and an adatom, a finer k-mesh than the energies' moved an energy of adsorption by up to 0.02 eV (0.9%), a wider cell (where the site was the same) by 0.010 eV (0.5%), and more held layers by 0.007 eV (0.4%), where the percentages are of those energies' mean size.", "method": "Plane-wave PAW DFT in our DFT code. rev-vdW-DF2 made the structures and vibrations, from starts that learned potentials proposed, and r²SCAN+rVV10, optB88-vdW and RPBE are single points on those structures. optB88-vdW is close kin to rev-vdW-DF2, so their agreement shows little. RPBE has no dispersion, so it binds large fragments too weakly, to the slab and to each other. A star marks what is adsorbed. Energies are electronic, with no zero-point energy unless they say so. PET-MAD ran with D3 dispersion. The slab is Mo99, with its lowest 45 atoms held, in a cell of 1.67 nm² by 25 Å, with a dipole correction. Its k-mesh is 2×2 shifted for structures and 2×2 shifted for energies, which are extrapolated from a Gaussian smearing of 0.2 eV. Each energy had a search for lower electronic states. rev-vdW-DF2's also tested for a magnet, and the other methods have spin only where it found one. In a bond or a structure the slab's atoms are marked (s) and the layer's (l), and z is from the slab's highest atom under the layer alone. Atoms count as bonded within 1.22 times the sum of their covalent radii plus 0.1 Å, and hollows of different stacking aren't told apart. Wavenumbers are with the slab held still, so by the reduced mass the stretch of a bond to one of its atoms is too low, by up to about half where that atom is much the lighter. The layer is held still too, so the stretch of a heavy atom's bond to one of its light atoms can be several times too low. The layer's copies are spectators, and whatever the equation names is added to them. Every structure has that same count, which stay whole on the slab but are arranged anew, and its energy is taken against the layer alone, as its own search arranged it, which needn't be the lowest way. What is added can squeeze the spectators into the rest of a small cell, which can cost more than on a wide face at this coverage. Only a metal atom that is added, bare or in a complex, may bond to spectators, and not if one of its ligands is their like. Any other bond to one counts as another species, and so as another step. Whether such a layer would form, or last at a process's temperature, isn't tested here.", "the_layer_alone_in_rev-vdW-DF2": {"copies_by_their_bonds": {"C to 1 Mo; C to 2 Mo (×4)": 2, "C to 1 Mo (×4); C to 2 Mo": 2}}, "known_errors": ["Against 9 binding energies of H, O and small molecules on Ru, Rh and Ir, derived from measurements, the mean absolute error was 0.33 eV (29% of the mean size) in rev-vdW-DF2, 0.49 (43%) in r²SCAN+rVV10, 0.33 (29%) in optB88-vdW and 0.29 (25%) in RPBE. In rev-vdW-DF2, all of them were too strong. RPBE's error is mostly that of NH₃ and two alkanes, which it binds too weakly or not at all. In rev-vdW-DF2, 7 differences between them of over 0.2 eV (0.61 on average) were 25% off, and 100% had the right sign. So rev-vdW-DF2 missed our pass mark (0.2 eV and 25%, with differences under 50% off and 85% right in sign). Trends between faces are barely tested. No measured case had a halogen, a precursor or a large ligand, or was on Mo or a compound.", "That check is of clean faces. Among spectators only two values were checked, water's binding among O on Ru and CO's barrier to burning among O on Rh (with 0.44 of a layer, against the measured 0.5), and the mean absolute error was 0.18 eV (20% of the mean size) in rev-vdW-DF2, 0.33 (37%) in r²SCAN+rVV10, 0.18 (21%) in optB88-vdW and 0.27 (30%) in RPBE. These are too few for a pass.", "A lower arrangement may exist. A fragment that is no step's reactant has seldom had such a start.", "Of 161 random states and tops on covered faces, a search twice as long from another seed found one lower by over 0.1 eV for 29 (18%), by 1.12 eV at most, and only a higher one for 25. It found one for 1 of the 2 that had none.", "In 14 random cases with no spin in the narrower cells, VASP's r²SCAN+rVV10 gave the saddles' heights over their two ends within 0.008 eV of this program's on average (1.0% of their mean size), and 0.04 eV at worst."], "search": "The learned potential PET-MAD relaxed 65 starts, and then 32 changes to the lowest. Some were set aside, as it bonded to a spectator (3 starts). Another learned potential relaxed the lowest again. DFT relaxed 4 of the proposed structures.", "reaction": "2 H2O(g) + CH4(g) → HCOO* + 3.5 H2(g)", "its_energy_eV": {"covered": {"rev-vdW-DF2": -0.28, "r²SCAN+rVV10": -0.32, "optB88-vdW": -0.48, "RPBE": 0.88, "range": "1.36 eV, 278% of their mean size (0.20 eV without RPBE)", "signs": "differ, but only by RPBE's"}, "clean": {"rev-vdW-DF2": -0.43, "r²SCAN+rVV10": -0.39, "optB88-vdW": -0.59, "RPBE": 0.28}}, "rise_from_the_clean_face_eV": {"rev-vdW-DF2": 0.15, "r²SCAN+rVV10": 0.07, "optB88-vdW": 0.11, "RPBE": 0.61, "range": "0.54 eV, 230% of their mean size (0.08 eV without RPBE)", "signs": "agree"}, "in_rev-vdW-DF2": {"bonded": "O to 2 Mo (×2); C to 2 Mo", "bonded_on_the_clean_face": "O to 1 Mo (×2)", "bonds_to_the_slab_Å": {"O1–Mo(s)": [2.15, 2.27], "C2–Mo(s)": [2.27, 2.54], "O4–Mo(s)": [2.16, 2.18]}, "own_bonds_Å": {"O1–C2": 1.37, "C2–H3": 1.1, "C2–O4": 1.39}, "bader_charge_e": -1.39, "bader_charges_e": {"O1": -1.11, "C2": 0.79, "H3": 0.03, "O4": -1.11}, "work_function_eV": {"the_layer_alone": 3.46, "with_it": 3.51}, "wavenumbers_cm-1": "137 206 258 339 378 467 574 804 1001 1071 1279 2952", "to_the_nearest_spectators_Å": ["H3–H(l) 2.23", "O1–H(l) 2.50", "H3–H(l) 2.85"], "structure_Å": "O1 0.00 0.00 0.74; C2 -1.28 0.24 1.19; H3 -1.54 -0.39 2.05; O4 -1.66 1.56 1.37; Mo(s) -1.21 -0.47 -0.97; Mo(s) 1.17 0.95 -0.96; Mo(s) -3.16 1.23 -0.19; Mo(s) -0.80 2.64 -0.30; H(l) -3.67 -0.94 2.40; H(l) 0.80 1.81 2.27; H(l) -2.56 -2.93 1.25"}, "notes": ["Some of the clean face's values are from a cell of another width."], "run_times": ["a search for a fragment's layers with the learned potential PET-MAD (189 atoms): 6,942 s on 16 vCPUs (AMD EPYC).", "anneals by molecular dynamics, and relaxations with a learned potential, and not DFT (139 atoms): 116 s on one shared H100.", "relaxations with a learned potential, and not DFT, 2 runs (139 to 143 atoms): 2 s each on one shared H100.", "rev-vdW-DF2 relaxation of a slab in our DFT code, 8 runs (139 to 143 atoms): 289 to 945 s each on 16 vCPUs (AMD EPYC, Intel Xeon).", "rev-vdW-DF2 single point on a slab in our DFT code, with a search for lower electronic states, 4 runs (139 to 143 atoms): 64 to 818 s each on 16 vCPUs (AMD EPYC, Intel Xeon).", "a search for a fragment's poses with the learned potential PET-MAD (103 atoms): 453 s on 16 vCPUs (AMD EPYC).", "a search for a fragment's poses among spectators with the learned potential PET-MAD (143 atoms): 753 s on 16 vCPUs (AMD EPYC).", "r²SCAN+rVV10 single point on a slab in our DFT code, with a search for lower electronic states, 2 runs (139 to 143 atoms): 253 to 346 s each on 16 vCPUs (AMD EPYC).", "optB88-vdW single point on a slab in our DFT code, with a search for lower electronic states, 2 runs (139 to 143 atoms): 95 to 107 s each on 16 vCPUs (Intel Xeon).", "RPBE single point on a slab in our DFT code, with a search for lower electronic states, 2 runs (139 to 143 atoms): 71 to 82 s each on 16 vCPUs (AMD EPYC).", "rev-vdW-DF2 force constants of an adsorbate by finite differences in our DFT code (143 atoms): 1,168 s on 16 vCPUs (Intel Xeon)."]}